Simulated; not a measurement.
{"formula": "BaZr5N7", "space_group": "Cmcm", "property": "optical response and colour of a metal", "method": {"name": "r²SCAN", "program": "dft", "known_error": "In our tests on 21 metals, its reflectance near 633 nm missed the measured one by 4 percentage points in the median, but by 19 to 28 in copper, TiN and AuAl₂, and in an earlier test by 38 in VN."}, "notes": ["The spectrum is that of independent particles, without local fields or spin–orbit coupling. The free electrons' damping isn't calculated, but taken as 0.1 eV. The transitions between bands are smeared by 0.1 eV, and their lifetimes, which would smooth peaks and dips, are left out.", "A reflectance is a flat surface's at normal incidence, and the colour is that of its mirror reflection in daylight. They and ε are means over polarisations. The film is free-standing and has that mean ε, and the sunlight is AM1.5G. The sphere is far smaller than the wavelength, and a value for a range is a mean over photon energy.", "The lowest plasmon is taken as the first energy at which ε₁ rises through zero with an ε₂ under 2, or under 5 if that zero is sharp. The strongest peak of energy loss can lie far higher."], "structure": {"cell": {"a": 3.252, "b": 10.88, "c": 20.058}, "sites": [["Ba", "4c", 0, 0.2189, 0.25], ["Zr", "4a", 0, 0, 0], ["Zr", "8f", 0, 0.262, 0.5743], ["Zr", "8f", 0, 0.4716, 0.1526], ["N", "4c", 0, 0.525, 0.25], ["N", "8f", 0, 0.0953, 0.101], ["N", "8f", 0, 0.1591, 0.6587], ["N", "8f", 0, 0.3645, 0.0313]], "relaxed_in": "r²SCAN", "starting_structure": "a calculated one from the Alexandria database"}, "values": {"unscreened_plasma_energy_of_free_electrons_eV": 2.3, "least_unscreened_plasma_energy_over_polarisations_eV": 0.66, "polarisation_of_plasmon_and_onset": "along a", "lowest_plasmon_eV": 1.2, "interband_onset_eV": null, "width_of_clear_window_above_plasmon_eV": 0.11, "reflectance_percent": {"450 nm": 30, "550 nm": 23, "633 nm": 19, "650 nm": 19}, "permittivity_at_633_nm": {"ε1": 6.5, "ε2": 1.1}, "interband_ε2": {"0.5 eV": 10, "0.75 eV": 11, "1 eV": 12, "1.25 eV": 2.9, "1.5 eV": 1.5, "2 eV": 0.95, "3 eV": 5.0, "5 eV": 7.8}, "colour_CIELAB": {"L*": 55, "a*": -2, "b*": -11, "C*": 11}, "sunlight_absorbed_by_an_opaque_piece_percent": 69, "daylight_through_a_10_nm_film_percent": 78, "width_of_hyperbolic_range_eV": 0.64, "absorption_of_a_small_sphere_in_water_um2_per_um3": {"400 to 700 nm": 3.6, "700 to 1350 nm": 11}, "mean_interband_ε2_from_800_to_2500_nm": 8.0}, "ground_state": {"method": "r²SCAN", "program": "dft", "energy_above_hull_meV_per_atom": 6, "magnetic_order": "none"}, "notes_on_the_results": {"notes": ["The free electrons' plasma energy is 2.30 eV (3.6 along a, 1.7 along b and 0.7 along c). The plasmon is given for light polarised along a, where the crystal conducts best. With the transitions between bands, the lowest plasmon lies at 1.20 eV, where that polarisation's ε₁ rises through zero and ε₂, with the free electrons' part, is 1.4. By axis, the lowest plasmons are: 1.20 eV along a, 1.50 eV (a zero at 0.28 eV is too damped) along b and none under 8 eV (a zero at 0.15 eV is too damped) along c.", "Up to 8 eV, the mean ε₂ of the transitions between bands has local peaks of 17 at 0.9 eV, 8.5 at 3.5 eV and 8.6 at 4.7 eV. For light polarised along a, the ε₂ of the transitions between bands is already over 1 at 0.3 eV, the lowest energy that is looked at, so no onset is given. But it falls under 1 higher up. Counting only energies below 5 eV, it stays there longest from 1.07 eV, and that stretch ends at 1.31 eV. It stays under 1 from the plasmon up to 1.31 eV, which is a clear window of 0.11 eV.", "At 633 nm, by axis, ε is 5.5 + 1.8i along a, 5.1 + 0.65i along b and 9.0 + 0.76i along c. Depending on the polarisation, it reflects 18% along a, 15% along b and 25% along c, a contrast of 10 points.", "Between 0.5 and 5 eV, a small sphere of it in water absorbs with its most prominent peak at 1.38 eV, where its cross-section for each volume is 29 μm² per μm³ and ε is −3.2 + 1.8i for the polarisation that absorbs most. The sphere's plasmon needs ε₁ near −3.5 and a small ε₂.", "From 0.3 eV, the lowest energy that is looked at, to 0.94 eV the crystal is hyperbolic: ε₁ is negative for one polarisation and positive for another, and in both larger in size than ε₂. The loss matters least at 0.56 eV, where ε is −32 + 10i along a, 13 + 25i along b and 14 + 4.6i along c. Its upper end is set by the positive ε₁, and just beyond it ε is 8.9 + 8.9i along c. The next widest such range is from 1.20 to 1.43 eV."]}, "run_times": {"this_property": ["r²SCAN single point with independent-particle optics (26 atoms, 216 k-points, 108-point k-mesh for the optics, 278 bands, k·p interpolation between the k-points): 61 s on 16 vCPUs (AMD EPYC)."]}}